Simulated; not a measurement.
{"formula": "ZnBeTe2", "space_group": "I-42d", "property": "lattice thermal conductivity", "of": {"temperature_K": 600}, "method": {"name": "the phonons' Boltzmann equation with three-phonon, four-phonon and isotope scattering, and wave-like tunnelling between branches, on forces from r²SCAN+rVV10", "program": "The DFT code, phono3py 4.13 and FourPhonon 1.3, with our own scripts for the force constants", "known_error": "In our test of r²SCAN near 300 K on 44 crystals that are bonded in three dimensions, it lay typically 13% above single crystals' measured values and 50% above polycrystals', and one in ten was off by a factor of 2."}, "notes": ["Zn and Be are ordered here on sites with like surroundings, over which a real sample may mix them at random. The conductivity is the ordered model's. Scattering by disorder is left out, so the disordered alloy's may be several times lower, above all where it mixes unlike masses.", "The conductivity is a mean over directions, for the perfect lattice as it is at 0 K, whether or not that survives to this temperature.", "The force constants were fitted to the forces in 140 randomly displaced supercells, with Born charges found by perturbation theory with r²SCAN.", "The strongest bonds set the cubic forces' share, which says little of a loosely held atom.", "The carriers' medians are weighted by the heat that each mode carries, and that of the free path needn't be the product of the other two. These medians follow whichever modes still carry the heat, so more scattering can raise them.", "Branches are counted from the lowest at each wavevector.", "The phonons' mesh has 1,210 wavevectors, and a listed mode's share of the heat is that of all its equivalent wavevectors together. The modes nearest Γ also stand for the longer waves that the mesh misses, so their shares, and those of the lowest frequencies, depend on the mesh. The four-phonon rates are sampled at random, so the lifetime and share of a mode that is scattered mostly that way can be far off.", "Tunnelling between branches is in the conductivity, and is left out of the shares of the heat and of the medians.", "The grains' walls are taken to scatter every phonon. The values by axis within one grain have the bulk crystal's tunnelling.", "Wavevectors q are in the reciprocal axes of the conventional cell.", "The values leave out spin–orbit coupling.", "The remaining notes are on the crystal's structure and ground state.", "The gap in r²SCAN+rVV10 is typically 20 to 30% too narrow, by our tests.", "With spin–orbit coupling a gap in r²SCAN+rVV10 is usually too narrow, so it needn't be nearer the real one than the gap without."], "structure": {"cell": {"a": 5.872, "c": 11.636}, "sites": [["Zn", "4a", 0, 0, 0], ["Be", "4b", 0, 0, 0.5], ["Te", "8d", 0.276, 0.25, 0.125]], "relaxed_in": "r²SCAN+rVV10", "starting_structure": "a calculated one from the Alexandria database"}, "values": {"conductivity_W_per_m_K": 7.4, "conductivity_by_axis_W_per_m_K": {"a": 7.5, "b": 7.5, "c": 7.0}, "isotopically_pure_conductivity_W_per_m_K": 7.5, "conductivity_in_100_nm_grains_W_per_m_K": 3.8, "conductivity_by_axis_within_one_100_nm_grain_W_per_m_K": {"a": 4.0, "b": 4.0, "c": 3.4}, "frequency_below_which_heat_is_carried_in_100_nm_grains_cm-1": {"50%": 55, "90%": 115}, "percent_of_heat_by_the_lowest_three_branches_in_100_nm_grains": 58, "lattice_thermal_diffusivity_mm2_per_s": 4.6, "isochoric_heat_capacity_MJ_per_m3_K": 1.6, "heat_carriers": {"median_free_path_nm": 84, "median_speed_km_per_s": 2.2, "median_lifetime_ps": 40, "percent_of_heat_capacity_that_carries_half_the_heat": 0.85}, "frequency_below_which_heat_is_carried_cm-1": {"50%": 38, "90%": 99}, "percent_of_heat_by_frequency_cm-1": {"0 to 20": 11, "20 to 40": 41, "40 to 60": 20, "60 to 80": 10, "80 to 100": 7, "100 to 120": 5, "over 120": 5}, "percent_of_heat_by_branch": {"1": 33, "2": 21, "3": 22, "4": 2, "5": 5, "6": 3, "7 to 24": 14}, "modes_that_carry_the_most_heat": [{"branch": 3, "at": "q = (1/11, 0, 0)", "equivalent_wavevectors": 4, "frequency_cm-1": 21, "speed_km_per_s": 4.0, "lifetime_ps": 220, "percent_of_heat": 5.7}, {"branch": 3, "at": "q = (0, 0, 1/5)", "equivalent_wavevectors": 2, "frequency_cm-1": 22, "speed_km_per_s": 3.9, "lifetime_ps": 240, "percent_of_heat": 3.4}, {"branch": 1, "at": "q = (1/11, 0, 1/5)", "equivalent_wavevectors": 8, "frequency_cm-1": 15, "speed_km_per_s": 2.0, "lifetime_ps": 280, "percent_of_heat": 3.3}, {"branch": 3, "at": "q = (1/11, 0, 1/5)", "equivalent_wavevectors": 8, "frequency_cm-1": 33, "speed_km_per_s": 4.1, "lifetime_ps": 56, "percent_of_heat": 2.9}, {"branch": 1, "at": "q = (1/11, 0, 0)", "equivalent_wavevectors": 4, "frequency_cm-1": 14, "speed_km_per_s": 2.7, "lifetime_ps": 210, "percent_of_heat": 2.5}, {"branch": 2, "at": "q = (1/11, 1/11, 1/5)", "equivalent_wavevectors": 8, "frequency_cm-1": 20, "speed_km_per_s": 2.1, "lifetime_ps": 160, "percent_of_heat": 2.0}, {"branch": 1, "at": "q = (1/11, 1/11, 1/5)", "equivalent_wavevectors": 8, "frequency_cm-1": 20, "speed_km_per_s": 2.1, "lifetime_ps": 170, "percent_of_heat": 1.9}, {"branch": 1, "at": "q = (2/11, 1/11, 1/5)", "equivalent_wavevectors": 16, "frequency_cm-1": 28, "speed_km_per_s": 2.2, "lifetime_ps": 89, "percent_of_heat": 1.9}], "heat_capacity_weighted_anharmonic_linewidth_percent_of_frequency": 1.6, "cubic_forces_at_classical_thermal_displacements_percent_of_harmonic": 26, "four_phonon_percent_of_heat_carrying_phonons_scattering": 18, "tunnelling_percent_of_conductivity": 2}, "ground_state": {"method": "r²SCAN+rVV10", "program": "dft", "energy_above_hull_meV_per_atom": 6, "magnetic_order": "none"}, "notes_on_the_results": {"notes": ["The conductivity would be 27% higher without four-phonon scattering, and 1% lower in the relaxation-time approximation.", "Our own correction for the longest sound waves, which phono3py's mesh samples poorly, gives 12% of the conductivity.", "Tunnelling isn't calculated again for the mean values without four-phonon scattering, with one isotope of each element and in grains, but is held at 0.14 W/(m K).", "By the fitted force constants, the lowest optical mode at Γ is 69 cm⁻¹, moving the atoms mostly perpendicular to c, with 62% of its kinetic energy on Te and 37% on Zn; and the lowest mode of the waves that double the cell, at q = (1/2, 1/2, 0), is 53 cm⁻¹, with 67% of its kinetic energy on Te and 32% on Zn.", "A separate calculation of its harmonic spectrum, by frozen waves, found no imaginary mode at its own wavevectors."]}, "run_times": {"this_property": ["Drawing of randomly displaced supercells: 1 s on 4 vCPUs (AMD EPYC).", "r²SCAN+rVV10 single point, 116 runs: from 8 s (40 atoms, 6 k-points) to 27 s (40 atoms, 16 k-points) on 16 vCPUs, summing to 24 min.", "r²SCAN+rVV10 single point, 28 runs (24 atoms): from 14 s (9 k-points) to 27 s (12 k-points) on 4 vCPUs (AMD EPYC), summing to 10 min.", "r²SCAN DFPT permittivity and Born charges with their ground state (8 atoms, 75 k-points, 7×7×7 k-mesh for the density and further k-points of its own for the field's response): 83 s on 4 vCPUs (AMD EPYC).", "phono3py and FourPhonon, phonon Boltzmann transport with three-phonon scattering and randomly sampled four-phonon processes, after a fit of force constants to given forces (8 atoms, 1,210 three-phonon q-points): 2.8 min on 16 vCPUs (Intel Xeon).", "Together these used 8.0 vCPU-hours."]}}